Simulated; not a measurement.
{"formula": "AgNO3", "space_group": "Pbca", "property": "refractive index and optical absorption", "method": {"name": "r²SCAN by independent particles, moved to HSE06's gap, without excitons, local fields, phonons or spin–orbit coupling", "program": "dft", "known_error": "In our tests on 54 crystals with direct gaps over 1.2 eV, it missed the refractive index measured below the gap by 3% on average, while Abbe numbers were about a quarter too high, and absorption near the edge was often only half the measured."}, "notes": ["Local fields, which are strong in a molecule or a molecular ion, would lower the index most along its bonds, and can halve the birefringence.", "The onsets share the error of HSE06's gap. In our tests on 80 compounds of Cu or Ag, HSE06 missed the measured gap by 0.35 eV on average, and was usually too narrow.", "The remaining notes are on the crystal's structure and ground state.", "r²SCAN puts Cu's and Ag's filled d levels too high, so such a compound's gap is typically 0.8 to 1.5 eV too narrow, and can close."], "structure": {"cell": {"a": 6.945, "b": 7.258, "c": 10.09}, "sites": [["Ag", "8c", 0.1113, 0.0253, 0.1199], ["N", "8c", 0.1251, 0.133, 0.4033], ["O", "8c", 0.0055, 0.2101, 0.3292], ["O", "8c", 0.1324, 0.1702, 0.5252], ["O", "8c", 0.2379, 0.0153, 0.356]], "relaxed_in": "r²SCAN", "starting_structure": "a measured one from the Crystallography Open Database"}, "values": {"refractive_index_at_long_wavelengths": 1.81, "electronic_permittivity": 3.29, "refractive_index_at_589_nm": 1.86, "refractive_index_at_589_nm_by_polarisation": {"along a": 1.84, "along b": 1.79, "along c": 1.94}, "birefringence_at_long_wavelengths": 0.14, "birefringence_at_589_nm": 0.149, "abbe_number": 26, "onset_of_direct_absorption_at_1_per_μm_eV": 4.15, "onset_above_band_gap_eV": 0.36, "onset_of_direct_absorption_at_10_per_μm_eV": 4.63, "direct_absorption_at_589_nm_per_μm": 0, "efficiency_of_an_ideal_solar_cell_0.5_μm_thick_by_direct_absorption_percent": 0.0}, "measured": ["Measured: refractive index 1.744 (293 K).", "Measured: refractive index 1.729 (at 589 nm)."], "ground_state": {"method": "r²SCAN", "program": "dft", "energy_above_hull_meV_per_atom": 0, "magnetic_order": "none"}, "notes_on_the_results": {"notes": ["Every transition is moved up by 1.38 eV, which makes the least direct gap 3.78 eV, as in HSE06. That is also its band gap.", "The transition across r²SCAN's least direct gap, at Γ, is forbidden or nearly so: its Kane energy 2|p|²/m is under 0.01 eV. The first transition at that point whose mean Kane energy is 1 eV or more lies 2.69 eV higher.", "Direct absorption that is under 1 per μm, but can still matter in a thick piece, begins at the least direct gap of 3.78 eV.", "Some polarisation reaches 1 per μm at 4.00 eV, and at 4.24 eV all of them do, a spread of 0.25 eV. By axis, it is first reached at 4.24 eV along a, 4.23 eV along b and 4.00 eV along c.", "Up to 11 eV, the mean ε₂, smoothed, has peaks of 2.5 at 5.6 eV, 4.3 at 7.2 eV and 2.1 at 9.9 eV."]}, "run_times": {"this_property": ["HSE06 single point with band energies (40 atoms, 24 k-points, bands at 4 k-points): 58 s on 32 vCPUs (AMD EPYC).", "r²SCAN single point with independent-particle optics (40 atoms, 36 k-points, 113 empty bands): 15 min on 4 vCPUs (AMD EPYC).", "r²SCAN single point with independent-particle optics (40 atoms, 36 k-points, 1 k-point for the optics, 56 empty bands): 16 s on 16 vCPUs (AMD EPYC).", "Together these used 95 vCPU-minutes."]}}